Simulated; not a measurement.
{"formula": "Pb3Sb2Te2S4", "space_group": "R-3m", "property": "band gap under pressure", "method": {"name": "r²SCAN+rVV10, from cells of slightly less and more volume with the shape and atoms relaxed, at 0 K", "program": "dft", "known_error": "In our tests of r²SCAN on nine mostly stiff crystals without moments, the gap's dE/d ln V was on average 1.0 eV from the measured one and its dE/dP 7 meV per GPa, though a soft crystal's error per GPa can be many times that."}, "notes": ["Its molecules, chains or layers are only weakly bound to one another, so the modulus, and any slope per GPa, is rough.", "The remaining notes are on the crystal's structure and ground state.", "The ground state's two gaps alone don't show whether spin–orbit coupling has inverted the bands.", "Without spin–orbit coupling, the gap in r²SCAN+rVV10 of a compound of Pb, Bi or Po can be far wider than the real one, as it is in PbTe and Bi₂Te₃.", "With spin–orbit coupling a gap in r²SCAN+rVV10 is usually too narrow, unless the bands are inverted, so it needn't be nearer the real one than the gap without."], "caution": "Some of these results are doubtful; see the notes after them.", "structure": {"cell": {"a": 4.18, "c": 60.897}, "sites": [["Pb", "3a", 0, 0, 0], ["Pb", "6c", 0, 0, 0.2766], ["Sb", "6c", 0, 0, 0.4456], ["Te", "6c", 0, 0, 0.1927], ["S", "6c", 0, 0, 0.0848], ["S", "6c", 0, 0, 0.3617]], "relaxed_in": "r²SCAN+rVV10", "starting_structure": "a calculated one, made by putting other elements into a structure from the Materials Project or the Crystallography Open Database and relaxing it with the learned potential PET-OMat"}, "values": {"gap_slope_with_pressure_meV_per_GPa": -88.6, "gap_slope_with_log_volume_eV": 3.48, "least_direct_gap_slope_with_log_volume_eV": 3.48, "hydrostatic_bulk_modulus_GPa": 39.2}, "ground_state": {"method": "r²SCAN+rVV10", "program": "dft", "energy_above_hull_meV_per_atom": 9, "band_gap_eV": 0.41, "band_gap_with_spin_orbit_eV": 0.07, "magnetic_order": "none"}, "notes_on_the_results": {"notes": ["With 2% less and more volume (steps of 0.02 in ln V), and the shape and atoms relaxed, the pressure changes by +0.88 and −0.69 GPa, which is a bulk modulus of 39.2 GPa. Each 1% of volume changes a by 0.21% and c by 0.57%.", "The r²SCAN+rVV10 gap changes by −69 meV when squeezed and by +70 meV when stretched, so dE/d ln V is 3.48 eV and dE/dP is −88.6 meV per GPa.", "The gap stays direct, so the least direct gap has nearly the same slope.", "Spin–orbit coupling more than halves the gap in r²SCAN+rVV10, so these values, which leave it out, may be far off."]}, "run_times": {"this_property": ["r²SCAN+rVV10 relaxation in a fixed cell, 7 runs (11 atoms, 169 k-points): from 11 s (4 steps) to 56 s (5 steps) on 16 vCPUs (Intel Xeon), summing to 2.6 min.", "r²SCAN+rVV10 single point with band energies, 3 runs (11 atoms, 49 k-points): from 7 s to 8 s (both of those: bands at 16 k-points) on 4 vCPUs (Intel Xeon), summing to 23 s.", "Together these used 43 vCPU-minutes."]}}